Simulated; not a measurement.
{"formula": "SrNi2V2O8", "space_group": "R-3", "property": "band gap", "method": {"name": "HSE06, without phonons or spin–orbit coupling", "program": "dft", "known_error": "In our tests on 44 magnetic insulators of 3d metals, HSE06 missed the measured gap, mostly an edge of absorption, by 0.7 eV on average, and was usually too wide."}, "notes": ["HSE06's band edges were sought on its k-mesh, at points where the ground state's bands lie at or near their edges, and where its own levels pointed to a narrower gap. So a place that symmetry doesn't fix is usually taken from those bands, and is only rough.", "Excitations within a partly filled d shell can absorb light far below this gap.", "Coordinates of k are in the reciprocal axes of the conventional cell.", "The remaining notes are on the crystal's structure and ground state.", "r²SCAN+U can choose the wrong magnetic order, or give one to a crystal that really has none."], "values": {"band_gap_eV": 4.19, "gap_type": "direct", "valence_top_at": "near k = (0.32, 0.33, 0.1)", "conduction_bottom_at": "near k = (0.32, 0.33, 0.1)", "least_direct_gap_eV": 4.19, "sizes_of_the_largest_moments_within_atomic_spheres_μB": {"Ni": 1.7}}, "structure": {"cell": {"a": 4.999, "c": 21.489}, "sites": [["Sr", "3a", 0, 0, 0], ["Ni", "6c", 0, 0, 0.1706], ["V", "6c", 0, 0, 0.4208], ["O", "6c", 0, 0, 0.3438], ["O", "18f", 0.0092, 0.3264, 0.1112]], "relaxed_in": "r²SCAN+U (U = 2.4 eV on Ni and 1 eV on V)", "starting_structure": "a calculated one from the Open Quantum Materials Database"}, "ground_state": {"method": "r²SCAN+U", "program": "dft", "energy_above_hull_meV_per_atom": 27, "band_gap_eV": 3.14, "magnetic_order": "antiferromagnetic"}, "notes_on_the_results": {"notes": ["The valence bands are as high at a point near k = (0.33, 0.33, 0.5), to within 0.01 eV.", "The conduction bands are as low at a point near k = (0.33, 0.29, 0.42), to within 0.01 eV.", "The remaining notes are on the crystal's structure and ground state.", "The crystal lies 27 meV per atom above another structure of this formula, a measured one (COD 2002120) in space group I4_1cd."]}, "run_times": {"this_property": ["HSE06 single point with band energies (13 atoms, 32 k-points, bands at 3 k-points, spin-polarised): 40 s on 16 vCPUs (AMD EPYC)."]}}